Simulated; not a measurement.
{"formula": "Cs4Pa3Si4O17", "space_group": "C2/m", "property": "electric field gradients and quadrupole couplings", "method": {"name": "r²SCAN", "program": "dft", "known_error": "In our tests on 74 crystals, none a known magnet or with a U, 83 quadrupole couplings lay typically 10% from the measured ones, but small ones can be far off, and in four salts with nearly degenerate d orbitals Fe's Mössbauer splittings were mostly 1.6 to 3 times too large."}, "notes": ["The gradients are for atoms at rest. Vzz is the tensor's principal value of largest size. A coupling is the size of eQVzz/h, for the isotope's tabulated quadrupole moment Q (Stone, IAEA, INDC(NDS)-0833, 2021). A site's number counts its element's sites in the structure's order.", "Spin–orbit coupling is left out, which can move the gradients at and beside Pa. In our tests it moved some heavy elements' by next to nothing, and Bi's in Bi₂Se₃ by over half.", "The gradients are those of the magnetic state, whose order, uneven filling of the orbitals or slight distortion can give a site a gradient or an asymmetry that the structure's symmetry forbids. Where it makes a site's atoms differ, the largest is given. An NQR line leaves out the hyperfine field of that order, which would split it.", "The remaining notes are on the crystal's structure and ground state.", "Few compounds of Pa have been made, so a missing competing phase is likelier than usual.", "A partly filled 5f shell has several states in r²SCAN, and a calculation can end in one that is up to 0.1 eV per atom above the lowest, with another gap and another ranking of the magnetic orders.", "r²SCAN can give a metal moments that are too large, or that the real one lacks, and can choose the wrong order."], "caution": "Some of these results are doubtful; see the notes after them.", "values": {"sites": {"Cs1": {"Vzz_1e21_V_per_m2": 10.5, "asymmetry": 0.32, "isotope": "133Cs", "quadrupole_coupling_size_MHz": 0.869, "highest_NQR_line_MHz": 0.184}, "Cs2": {"Vzz_1e21_V_per_m2": -5.63, "asymmetry": 0.14, "isotope": "133Cs", "quadrupole_coupling_size_MHz": 0.467, "highest_NQR_line_MHz": 0.1}, "Pa1": {"Vzz_1e21_V_per_m2": null}, "Pa2": {"Vzz_1e21_V_per_m2": null}, "Si": {"Vzz_1e21_V_per_m2": 1.98, "asymmetry": 0.22}, "O1": {"Vzz_1e21_V_per_m2": -0.43, "asymmetry": 0.41, "Vzz_axis": "towards a neighbouring Pa", "isotope": "17O", "quadrupole_coupling_size_MHz": 0.264, "highest_NQR_line_MHz": 0.077}, "O2": {"Vzz_1e21_V_per_m2": 0.32, "asymmetry": 0.83, "Vzz_axis": "along b", "isotope": "17O", "quadrupole_coupling_size_MHz": 0.197, "highest_NQR_line_MHz": 0.054}, "O3": {"Vzz_1e21_V_per_m2": 8.13, "asymmetry": 0.14, "Vzz_axis": "along b", "isotope": "17O", "quadrupole_coupling_size_MHz": 5.03, "highest_NQR_line_MHz": 1.5}, "O4": {"Vzz_1e21_V_per_m2": 4.56, "asymmetry": 0.02, "Vzz_axis": "towards a neighbouring Si", "isotope": "17O", "quadrupole_coupling_size_MHz": 2.82, "highest_NQR_line_MHz": 0.846}, "O5": {"Vzz_1e21_V_per_m2": 4.55, "asymmetry": 0.1, "Vzz_axis": "towards a neighbouring Si", "isotope": "17O", "quadrupole_coupling_size_MHz": 2.82, "highest_NQR_line_MHz": 0.843}, "O6": {"Vzz_1e21_V_per_m2": 4.44, "asymmetry": 0.15, "Vzz_axis": "towards a neighbouring Si", "isotope": "17O", "quadrupole_coupling_size_MHz": 2.75, "highest_NQR_line_MHz": 0.821}}}, "structure": {"cell": {"a": 11.699, "b": 7.594, "c": 11.998, "beta": 107.54}, "sites": [["Cs", "4i", 0.3171, 0, 0.4823], ["Cs", "4i", 0.3503, 0, 0.0782], ["Pa", "2a", 0, 0, 0], ["Pa", "4i", 0.0508, 0, 0.6873], ["Si", "8j", 0.1602, 0.2947, 0.2335], ["O", "2c", 0, 0, 0.5], ["O", "4i", 0.0954, 0, 0.8772], ["O", "4i", 0.3863, 0, 0.7857], ["O", "8j", 0.091, 0.2024, 0.3172], ["O", "8j", 0.1239, 0.204, 0.105], ["O", "8j", 0.1959, 0.2046, 0.7029]], "relaxed_in": "r²SCAN", "starting_structure": "a guess, made by putting other elements into another crystal's structure, and relaxing or resizing it with learned potentials"}, "ground_state": {"method": "r²SCAN", "program": "dft", "energy_above_hull_meV_per_atom": 0, "magnetic_order": "ferromagnetic", "kind_of_order_is_decided_in_this_method": false}, "notes_on_the_results": {"notes": ["In 10²¹ V/m², Vzz comes out as −14.3 (asymmetry 0.79) at Pa1 and +21.1 (asymmetry 0.14) at Pa2. That isn't given as a value, since the f shell may be partly filled, and this calculation can't be relied on for which of its orbitals are filled.", "By Löwdin's projections, O3's p orbital along the axis of Vzz holds 1.59 electrons, and the two across it 1.79 each on average; O4's p orbital along the axis of Vzz holds 1.60 electrons, and the two across it 1.72 each on average; O5's p orbital along the axis of Vzz holds 1.59 electrons, and the two across it 1.72 each on average. These counts move charge from anions to cations, so they compare only between sites with like neighbours, and to about 0.03 electron. In our tests an imbalance of under 0.2 electron followed the gradient poorly.", "At Cs1, Cs2 and Si, a coarser mesh of k-points may change the gradient by up to a quarter, or by 0.04 × 10²¹ V/m² where it is small.", "Where the asymmetry is near 1, Vzz's sign and axis say little.", "The remaining notes are on the crystal's structure and ground state.", "The ground state's moments on protactinium are the spins alone, without the orbital moments that spin–orbit coupling brings. The real moments on protactinium, and their order, may be quite different, or they may vanish.", "The magnetic order is undecided, since the lowest states are too close to rank with confidence.", "The ground state's Fermi level lies less than 0.1 eV above a gap of about 3.4 eV, with 1 electron between them for every 28 atoms. A functional without exact exchange, or a high symmetry, can spread out a carrier that the real crystal traps. r²SCAN puts the filled 5f levels of protactinium too high and the empty ones too low, which can close a gap, and then makes its magnetic order unreliable. Such salts are usually insulators, so the real crystal may well have a gap."]}, "run_times": {"this_property": ["r²SCAN single point with electric field gradients, 2 runs (28 atoms, spin-polarised): 1.9 min (108 k-points) and 2.6 min (240 k-points) on 16 vCPUs (Intel Xeon).", "r²SCAN single point (28 atoms, 240 k-points, spin-polarised): 2.2 min on 16 vCPUs (AMD EPYC).", "Together these used 1.8 vCPU-hours."]}}